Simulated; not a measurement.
{"formula": "SmBO3", "space_group": "P-1", "property": "effective masses", "method": {"name": "r²SCAN without spin–orbit coupling or phonons, as the bare bands' conductivity masses, averaged over each edge's carriers at 300 K", "program": "Our DFT code and BoltzTraP2 26.3.1", "known_error": "We have no test with 4f electrons in the core, and in our tests against HSE06 with spin–orbit coupling, r²SCAN's mean masses were 8% off for the electrons of 12 semiconductors and 13% off for the holes of nine, which were mostly too light."}, "notes": ["A carrier's mass is the harmonic mean over directions.", "The distance to the next band is the least at one k-point, among the states within 0.1 eV of the edge.", "Real 4f levels, which are left out, can lie within the gap, and then take the place of a band edge.", "Coordinates of k are in the reciprocal axes of the conventional cell.", "The remaining notes are on the crystal's structure and ground state.", "A measured crystal that otherwise matches it is reported with a distortion to a lower symmetry, which the calculated one lacks.", "A real form can lie above another if it is made at high pressure or temperature. DFT can also misrank two forms, as r²SCAN puts rutile above anatase, and hcp Co above bcc.", "Sm is calculated as trivalent, with its 4f electrons held in the core, so their moment and levels are left out. Its PAW file is pslibrary's, regenerated with an added f projector that was set by agreement with VASP.", "The gap in r²SCAN is usually too narrow, but the 4f levels that are left out, above all Pr's and Tb's, can really lie inside a wide gap, and make the real one narrower still."], "caution": "Some of these results are doubtful; see the notes after them.", "structure": {"cell": {"a": 6.234, "b": 6.487, "c": 6.492, "alpha": 93.09, "beta": 107.9, "gamma": 107.44}, "sites": [["Sm", "2i", 0.0589, 0.3455, 0.271], ["Sm", "2i", 0.4377, 0.2178, 0.8133], ["B", "2i", 0.0228, 0.7861, 0.2405], ["B", "2i", 0.4906, 0.2712, 0.2763], ["O", "2i", 0.0305, 0.0262, 0.7706], ["O", "2i", 0.0892, 0.3636, 0.6464], ["O", "2i", 0.1499, 0.7169, 0.1281], ["O", "2i", 0.3752, 0.3845, 0.1279], ["O", "2i", 0.3781, 0.8343, 0.7971], ["O", "2i", 0.4541, 0.2662, 0.4708]], "relaxed_in": "r²SCAN", "starting_structure": "a calculated one from the Materials Project"}, "values": {"electron_mass_mₑ": 2.8, "electron_masses_by_direction_mₑ": {"at 10° from c": 2.0, "at 32° from b": 2.8, "at 33° from the normal to the bc plane": 4.4}, "electron_density_of_states_mass_mₑ": 5.3, "effective_density_of_conduction_states_at_300_K_per_cm3": 3.1e+20, "conduction_bottom_at": "near k = (−0.37, 0.07, 0.53)", "distance_to_the_next_conduction_band_eV": 0.15, "hole_mass_mₑ": 2.6, "hole_masses_by_direction_mₑ": {"at 37° from a": 1.6, "at 43° from c": 2.5, "at 27° from the normal to the bc plane": 11}, "hole_density_of_states_mass_mₑ": 3.2, "effective_density_of_valence_states_at_300_K_per_cm3": 1.4e+20, "valence_top_at": "Γ", "distance_to_the_next_valence_band_eV": 0.1}, "ground_state": {"method": "r²SCAN", "program": "our DFT code", "energy_above_hull_meV_per_atom": 10, "magnetic_order_without_4f_moments": "none"}, "notes_on_the_results": {"notes": ["HSE06 puts the conduction bottom at zone-boundary point k = (0.5, −0.5, 0), so the electrons' masses may differ from these.", "The remaining notes are on the crystal's structure and ground state.", "The crystal lies 10 meV per atom above another structure of this formula, one built by analogy with a form of GdBO₃, in space group C2/c."]}, "run_times": {"this_property": ["Our DFT code, r²SCAN single point with band energies, 5 runs (20 atoms, 48 k-points): from 9 s (bands at 123 k-points) to 14 s (bands at 271 k-points) on 16 vCPUs (AMD EPYC), summing to 55 s.", "Our DFT code, r²SCAN single point with band energies (20 atoms, 48 k-points, bands at 1 k-point): 11 s on 4 vCPUs (AMD EPYC).", "BoltzTraP2, band interpolation and Boltzmann transport (20 atoms, 7 bands, 653 irreducible k-points): 9 s on 4 vCPUs (AMD EPYC).", "Together these used 16 vCPU-minutes."]}}